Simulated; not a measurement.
{"formula": "SrSnO3", "space_group": "Cmcm", "property": "point defect", "of": {"defect": "Al on Sn's site"}, "method": {"name": "HSE06 supercell at one k-point, with the atoms held where r²SCAN left them after a search in PBEsol, and corrected for its size", "program": "VASP 6.6.1, with our DFT code for the band gap and the permittivities, and pydefect 0.10.1 for the correction", "known_error": "Only two deep acceptors' levels were checked, which were 0.06 and 0.13 eV deeper than measured; it binds localised holes less deeply than our study in r²SCAN, by up to 2 eV in the widest gaps."}, "notes": ["Charges from +3 to −1 were calculated, in a supercell of 50 atoms whose images lie 9.5 Å apart. There, at one mean-value k-point, away from Γ, VASP relaxed 19 defect structures with PBEsol, and then, with r²SCAN, the best at each charge that the defect held. A relaxation stops, often at its first step in the second functional, once it is predicted to gain under 4 meV more in the first or 8 meV in the second, and that gain is counted. One that runs out of steps may have up to 50 meV left. The size correction (after Kumagai and Oba) uses a static permittivity of 11.0 to 13.3 by axis.", "Only the nearest neighbours are listed, so longer bonds may be left out.", "The remaining notes are on the crystal's structure and ground state.", "The gap in r²SCAN is typically 20 to 30% too narrow, by our tests."], "caution": "Some of these results are doubtful; see the notes after them.", "values": {"host_band_gap_eV": 4.13, "stable_charges": [2, 0, -1], "transition_levels": [{"charges": "+2/0", "above_valence_band_eV": 0.95, "below_conduction_band_eV": 3.18}, {"charges": "0/-1", "above_valence_band_eV": 1.29, "below_conduction_band_eV": 2.83}]}, "structure": {"cell": {"a": 3.187, "b": 10.78, "c": 7.706}, "sites": [["Sr", "4c", 0, 0.2562, 0.25], ["Sn", "4a", 0, 0, 0], ["O", "4c", 0, 0.9337, 0.25], ["O", "8f", 0, 0.3748, 0.5489]], "relaxed_in": "r²SCAN", "starting_structure": "a calculated one from the Alexandria database"}, "ground_state": {"method": "r²SCAN", "program": "our DFT code", "energy_above_hull_meV_per_atom": 68, "magnetic_order": "none"}, "notes_on_the_results": {"notes": ["VASP then ran HSE06 on five of the defect's structures and on the perfect cell, with the atoms held. Those are the states that were stable in r²SCAN or might become so, and the hybrid hasn't tested any other charge. The valence-band top is the perfect cell's highest level, moved by r²SCAN's step from its k-point to the true top, and the gap of 4.1 eV is HSE06's by our DFT code. These values leave out spin–orbit coupling, which hardly changes the ground state's gap.", "As the Fermi level rises through the gap, the defect's charge goes from +2 to 0, then −1. (+2/0) lies 0.95 eV above the valence-band top and 3.18 eV below the conduction-band bottom. It takes more than one electron at once (negative U), and there the charge +1 lies 0.32 eV higher. (0/−1) lies 1.29 eV above the valence-band top and 2.83 eV below the conduction-band bottom.", "Counting from the valence-band top, the study from r²SCAN's energies, in the same gap, has (+2/0) unsettled at 0.73 eV; (0/−1) at 1.70 eV. That study's energy at a charge of 0 isn't plain r²SCAN's, whose self-interaction tends to spread a carrier. The trapped hole's energy is taken from its orbital, as calculated in the same structure without that carrier.", "At a charge of −1, it has 6 O at 1.94 to 2.05 Å, where Sn had 6 O at 2.05 to 2.12 Å. At a charge of 0, with one unpaired electron and 79% of the atoms' spin on one O, it has 6 O at 1.86 to 2.04 Å, where Sn had 6 O at 2.05 to 2.12 Å. At a charge of +2, with one unpaired electron and 79% of the atoms' spin on two O, it has 5 O at 1.75 to 2.02 Å, where Sn had 6 O at 2.05 to 2.12 Å (of which 1 O is now 2.59 Å away), and lies 0.5 Å off the site, and one O atom has moved 1.4 Å off its site, and two O have formed a bond of 1.45 Å.", "At a charge of +2, HSE06 leaves a force of 1.0 eV/Å, net of any in the perfect cell, on an atom, so that state might gain up to some tenths of an eV by relaxing. With self-interaction taken out, the study in r²SCAN traps a hole 1.70 eV from the valence-band top, at a charge of 0. Methods can differ by half an eV or more on such a carrier, even on one structure.", "In the study in r²SCAN, the last hole at a charge of +2 is bound hardly more deeply, if at all, than one that traps itself in the perfect crystal, which gains 0.78 eV with its self-interaction avoided. So it may belong or pass to the host, and that charge may not be stable. HSE06 often makes so wide a gap too narrow, by a few tenths of an eV or, in the widest, by over 2 eV, so levels may lie further from one edge or both than is given, and one just inside the true gap may be missed.", "The remaining notes are on the crystal's structure and ground state.", "The crystal lies 68 meV per atom above another structure of this formula, a measured one (COD 9014162) in space group Pnma."]}, "run_times": {"this_property": ["Our DFT code, r²SCAN single point (10 atoms, 80 k-points): 4 s on 4 vCPUs (AMD EPYC).", "Our DFT code, HSE06 single point with band energies (10 atoms, 48 k-points, bands at 1 k-point): 31 s on 16 vCPUs (Intel Xeon).", "Our DFT code, r²SCAN single point with band energies (10 atoms, 144 k-points, bands at 4 k-points): 9 s on 4 vCPUs (Intel Xeon).", "Our DFT code, r²SCAN DFPT Γ-point phonons, permittivity and Born charges with their ground state (10 atoms, 80 k-points, further k-points of its own for the field's response): 31 s on 16 vCPUs (Intel Xeon).", "pydefect, finite-size charge corrections, 30 runs: 1 to 2 s each on 4 vCPUs (AMD EPYC), summing to 44 s.", "Its runs, timed or not, include those on the perfect crystal, and the semilocal search for the defect's structures."]}}